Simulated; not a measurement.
{"formula": "C4H4Br2O2", "space_group": "Pbca", "property": "band gap", "method": {"name": "HSE06, without phonons or spin–orbit coupling, but for the values that name the coupling", "program": "dft", "known_error": ""}, "values": {"band_gap_eV": 3.27, "gap_type": "direct", "valence_top_at": "Γ", "conduction_bottom_at": "Γ", "least_direct_gap_eV": 3.27, "band_gap_with_spin_orbit_eV": 3.27}, "structure": {"cell": {"a": 5.365, "b": 17.079, "c": 6.691}, "sites": [["C", "8c", 0.0574, 0.1114, 0.4717], ["C", "8c", 0.1017, 0.0288, 0.5365], ["H", "8c", 0.0286, 0.1142, 0.3107], ["H", "8c", 0.1082, 0.6344, 0.9534], ["O", "8c", 0.2263, 0.5056, 0.6363], ["Br", "8c", 0.1658, 0.6796, 0.5364]], "relaxed_in": "r²SCAN+rVV10", "starting_structure": "a measured one from the Crystallography Open Database"}, "ground_state": {"method": "r²SCAN+rVV10", "program": "dft", "energy_above_hull_meV_per_atom": 279, "band_gap_eV": 1.94, "magnetic_order": "none"}, "notes_on_the_results": {"notes": ["Spin–orbit coupling doesn't change the gap in r²SCAN on this structure, and so is taken not to change HSE06's.", "The remaining notes are on the crystal's structure and ground state.", "Its volume ends 8% smaller than in the measured structure from which it began. The calculation leaves out thermal and zero-point expansion."]}, "run_times": {"this_property": ["HSE06 single point with band energies (48 atoms, 18 k-points, bands at 6 k-points): 64 s on 32 vCPUs (Intel Xeon).", "r²SCAN single point (48 atoms, 18 k-points): 24 s on 4 vCPUs (Intel Xeon).", "r²SCAN single point (48 atoms, 72 k-points): 9 s on 16 vCPUs (AMD EPYC).", "r²SCAN single point with band energies, 2 runs (48 atoms, 18 k-points): 10 s (bands at 48 k-points) and 10 s (bands at 4 k-points) on 16 vCPUs.", "r²SCAN+SOC single point with band energies (48 atoms, 18 k-points, with a search for the band edges over many further k-points): 75 s on 16 vCPUs (Intel Xeon).", "Together these used 63 vCPU-minutes.", "Of these, the runs added for a study of the band edges with spin–orbit coupling (methods run: r²SCAN, r²SCAN+SOC) used 29 vCPU-minutes.", "A calculation may also rest on runs that weren't added for it."]}}